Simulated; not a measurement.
{"title": "On NiCl₂(10-14), one Ni atom takes 2 SCH₃ in exchange for the surface's halide", "sort": "ligand exchange", "process": "A model of a step in thermal atomic layer etching. Materials and reagents are varied systematically, so this pair needn't be a known or workable etch.", "surface": "NiCl₂(10-14). The reacting atom is one of the top Ni atoms, chosen for its low coordination. It starts with 5 Cl as neighbours, of which no Cl is terminal.", "notation": "Each energy is that of its equation's right side less the left, so it's negative where energy is released. What isn't in square brackets is a gas.", "series": [{"series": "On chlorides, heavier halides and chlorinated surfaces, a metal atom takes 2 SCH₃ in exchange for the surface's halide", "what_changes": "the surface", "here": "NiCl₂(10-14)"}, {"series": "On the (10-14) face of a dichloride of the CdCl₂ type, a metal atom takes 2 SCH₃ in exchange for the surface's halide", "what_changes": "the compound", "here": "NiCl₂"}, {"series": "On NiCl₂(10-14), one Ni atom takes 2 of an anionic ligand in exchange for the surface's halide", "what_changes": "the ligand", "here": "SCH₃"}, {"series": "On NiCl₂(10-14), one Ni atom takes one SCH₃ after another", "what_changes": "their number", "here": 2}, {"series": "On chlorides, heavier halides and chlorinated surfaces, a metal atom takes as many SCH₃ as its valence", "what_changes": "the surface", "here": "NiCl₂(10-14)"}], "method": {"slab": "The slab was cut from the crystal, at r²SCAN+rVV10's lattice, as a stoichiometric and nonpolar one whose ending the learned potential PET-MAD chose. Both its sides were relaxed in r²SCAN+rVV10 before its lowest atoms were held. Its ions start in high spin, all parallel. The searches for lower electronic states keep that order, and no Hubbard U is used. For this record DFT relaxed all but the 18 held atoms of the slab's 72 (Ni₂₄Cl₄₈), in a periodic cell of 12.48 by 12.48 Å at 112° (1.44 nm²) that is 27.5 Å high.", "dft": "Plane-wave PAW DFT in our DFT code, with a cutoff of 570 eV (around which the plane waves fade out), the Γ point alone, Gaussian smearing of 0.02 eV and a dipole correction. Each gas is one molecule in a box, at the same cutoff. Structures were converged on r²SCAN+rVV10's own forces, to 0.03 eV/Å unless a doubt says otherwise, by our optimiser, in which a learned potential only chooses the next point. Each energy is then a single point with a search for lower electronic states, magnetic ones included. The values in HSE06-D3(BJ), rev-vdW-DF2, RPBE and ωB97M-V are such single points on r²SCAN+rVV10's structures, and not those methods' own minima or saddles. RPBE has no dispersion term, so can put a state that dispersion binds, as it does a large adsorbed molecule, far too high.", "search": "Each changed surface was searched with the potential PET-MAD-S 1.6, learned from r²SCAN without spin, with D3(BJ) added, in 144 to 480 relaxations from random starts, short hot dynamics, ligands placed anew and hops of anions. That potential was shown Mg in place of Ni, and Zn for the reacting atom. The lowest forms were then annealed and ranked again by a second learned potential, for further starts. Only forms in which every ligand is whole and bonded to the reacting atom, and no other metal atom has moved by over 1.6 Å, were counted. Those counts include a deeper search, from new starts and with more moves of anions, for the surface with 2 SCH₃ on its Ni atom and 2 Cl fewer and the surface without its Ni atom and 2 Cl. The vacancy was also searched without the limit on moves, which gained 0.1 eV at most. Molecules' shapes and spins were searched with the learned potential OrbMol-v2. DFT relaxed the lowest one or few of each, and its own lowest is given. A lower form may exist.", "crystal": "The bulk crystal is NiCl₂ in the space group R-3m, relaxed in r²SCAN+rVV10, with a 7×7×7 mesh of k-points. It starts as a ferromagnet, and its largest moment in μB ends at 1.7 in HSE06-D3(BJ), 1.5 in RPBE, 1.4 in rev-vdW-DF2, 1.6 in r²SCAN+rVV10 and 1.7 in ωB97M-V."}, "known_errors": ["This sort missed our check against the temperatures at which chlorosilanes and TiCl₄ begin to etch fluoride powders, which tests only an order. Over 17 cases, the energy of an atom's whole removal from one flat face in r²SCAN+rVV10 put 28 of 38 like pairs (74%) in the measured order, where the mark was 75% and chance gives 50%. Those cases rest on seven slabs, and no other ligand or sort of surface was tested.", "A search with twice the effort and another seed led DFT to a form of one of the changed surfaces over 0.1 eV lower in 11 of 46 repeated cases (by up to 1.33 eV). Those repeats were made without any deeper search. On halides, slabs with 1.5 to 2.1 times the atoms changed 12 cases' energies by 0.076 eV on average (2.1% of their mean size), and by at most 0.22. VASP, on the same structures and where it found the same total moments, changed 26 cases' energies by 0.035 eV on average (1.3% of their mean size), and by at most 0.18. A finer k-mesh changed 24 cases' energies by 0.007 eV on average (0.2% of their mean size), and by at most 0.08.", "With two or more ligands on the atom, one search alone can miss a far lower form. ", "Molecules and crystals passed our check of the changes between like cases, against measured or tabulated enthalpies, which include the vibrations that these energies lack. r²SCAN+rVV10's mean errors, with their shares of the enthalpies' mean size, were 0.17 eV (5%) for 19 sublimations of halides, 0.10 eV (9%) for 13 gaseous dimers and adducts, 0.31 eV (33%) for 9 gas reactions that each exchange two to four F for Cl (half of it from InF₃ alone) and 0.33 eV (35%) for 4 reactions that form gaseous acetylacetonates. In the first two groups its values mostly lie above the enthalpies. On r²SCAN+rVV10's structures the four shares were 4, 8, 50 and 52% in HSE06-D3(BJ); 11, 10, 39 and 46% in rev-vdW-DF2; 43, 42, 41 and 53% in RPBE; 4, 5, 35 and 24% in ωB97M-V.", "Energies are electronic ones, extrapolated to no smearing, with no zero-point, thermal or entropy terms and no spin–orbit coupling. They hold for this slab and coverage, and the slab's size wasn't varied for this case.", "These are differences between minima. No barrier was calculated, nor any decomposition of the ligands, and each gas is the one written molecule, though some would condense or form larger ones."], "values": [{"quantity": "energy to take up the last ligand from its acid", "definition": "[the surface with 1 SCH₃ on its Ni atom and 1 Cl fewer] + CH₃SH → [the surface with 2 SCH₃ on its Ni atom and 2 Cl fewer] + HCl", "eV": {"r²SCAN+rVV10": 0.12, "HSE06-D3(BJ)": 0.09, "rev-vdW-DF2": -0.06, "RPBE": 0.36}, "agreement": "The 3 methods with dispersion disagree on the sign, and span 0.18 eV, or 150% of r²SCAN+rVV10's value. RPBE, without dispersion, has the same sign as r²SCAN+rVV10."}, {"quantity": "energy for the atom to leave with its ligands", "definition": "[the surface with 2 SCH₃ on its Ni atom and 2 Cl fewer] → [the surface without its Ni atom and 2 Cl] + Ni(SCH₃)₂", "eV": {"r²SCAN+rVV10": 4.04, "HSE06-D3(BJ)": 4.03, "rev-vdW-DF2": 3.6, "RPBE": 1.47}, "agreement": "The 3 methods with dispersion agree on the sign, and span 0.44 eV, or 11% of r²SCAN+rVV10's value. RPBE, without dispersion, has the same sign as r²SCAN+rVV10."}, {"quantity": "energy for the atom to leave as its plain halide", "definition": "[the starting surface] → [the surface without its Ni atom and 2 Cl] + NiCl₂", "eV": {"r²SCAN+rVV10": 3.42, "HSE06-D3(BJ)": 3.31, "rev-vdW-DF2": 2.75, "RPBE": 1.39, "ωB97M-V": 3.47}, "agreement": "The 4 methods with dispersion agree on the sign, and span 0.72 eV, or 21% of r²SCAN+rVV10's value. RPBE, without dispersion, has the same sign as r²SCAN+rVV10."}, {"quantity": "energy of the whole removal from this site", "definition": "[the starting surface] + 2 CH₃SH → [the surface without its Ni atom and 2 Cl] + Ni(SCH₃)₂ + 2 HCl", "eV": {"r²SCAN+rVV10": 4.18, "HSE06-D3(BJ)": 4.12, "rev-vdW-DF2": 3.39, "RPBE": 2.06, "ωB97M-V": 4.45}, "agreement": "The 4 methods with dispersion agree on the sign, and span 1.06 eV, or 25% of r²SCAN+rVV10's value. RPBE, without dispersion, has the same sign as r²SCAN+rVV10."}, {"quantity": "energy of the whole removal from the bulk crystal", "definition": "[one Ni atom's share of the bulk crystal] + 2 CH₃SH → Ni(SCH₃)₂ + 2 HCl", "eV": {"r²SCAN+rVV10": 3.37, "HSE06-D3(BJ)": 3.38, "rev-vdW-DF2": 2.67, "RPBE": 1.56, "ωB97M-V": 3.61}, "agreement": "The 4 methods with dispersion agree on the sign, and span 0.94 eV, or 28% of r²SCAN+rVV10's value. RPBE, without dispersion, has the same sign as r²SCAN+rVV10."}], "notes": ["For Ni(SCH₃)₂, a form whose total moment is 2 μB smaller lies only 0.29 eV higher in r²SCAN+rVV10. The other methods didn't calculate it.", "In rev-vdW-DF2 a slab has next to no gap where r²SCAN+rVV10 gives it one, so those values are less sure.", "RPBE's values are less sure, since the program warned of Ni(SCH₃)₂ (changed spin).", "In RPBE the atoms' moments differ much from r²SCAN+rVV10's in Ni(SCH₃)₂."], "states": {"about": "All of these are r²SCAN+rVV10's, unless a key names another method. An atom's number is its place in the cell, and a bonded neighbour is any atom within about 1.3 times the sum of the covalent radii. Atoms' moments are Hirshfeld's. A slab's gap and edges are those of the whole thin slab at its k-points, surface states and underside included, so they aren't the material's own. Where a molecule has no bound empty level, its LUMO is a state of its box. The dipole is the whole cell's, and is positive where its positive end is on top. Numbers differ from state to state. Positions are those of the reacting atom, its ligands and their bonded neighbours, or of the atoms around a vacancy, with the vacuum along +z.", "each": [{"state": "the starting surface", "formula": "Ni₂₄Cl₄₈", "bonded_neighbours_Å": {"Ni23": "Cl61 2.30, Cl66 2.30, Cl48 2.32, Cl58 2.41, Cl57 2.41"}, "bonds_that_tie_it_to_the_surface_Å": {"Ni23": [2.3, 2.3, 2.32, 2.41, 2.41]}, "bader_charges_e": {"Ni23": 1.11}, "moments_muB": {"cell": 48.0, "Ni23": 1.62, "sizes on the other Ni": "1.59 to 1.62"}, "gap_eV": {"r²SCAN+rVV10": 1.77, "HSE06-D3(BJ)": 3.66}, "band_edges_from_the_vacuum_eV": {"r²SCAN+rVV10": {"highest_filled": -6.74, "lowest_empty": -4.97}, "HSE06-D3(BJ)": {"highest_filled": -7.54, "lowest_empty": -3.88}}, "dipole_e_Å": 0.0, "positions_Å": "Ni23 9.66 1.98 13.49; Cl48 9.74 2.10 11.17; Cl57 9.17 4.34 13.56; Cl58 12.03 2.41 13.56; Cl61 10.26 -0.20 13.86; Cl66 7.41 1.73 13.87"}, {"state": "the surface with 1 SCH₃ on its Ni atom and 1 Cl fewer", "formula": "Ni₂₄CH₃SCl₄₇", "other_starts_relaxed_by_dft_lie_higher_by_eV": [0.0, 0.07, 0.07, 0.15], "bonded_neighbours_Å": {"Ni23": "Cl65 2.30, Cl48 2.34, Cl60 2.34, Cl57 2.48, S72 2.30"}, "bonds_that_tie_it_to_the_surface_Å": {"Ni23": [2.3, 2.34, 2.34, 2.48]}, "ligands'_bonds_to_metal_atoms_Å": ["SCH₃: S72–Ni19 2.36, S72–Ni23 2.30, S72–Ni24 2.30"], "rise_from_its_starting_place_Å": -0.02, "bader_charges_e": {"Ni23": 1.05, "S72": -0.43, "sum over the ligands": -0.31}, "moments_muB": {"cell": 48.0, "Ni23": 1.59, "S72": 0.24, "sizes on the other Ni": "1.56 to 1.62"}, "gap_eV": {"r²SCAN+rVV10": 1.47, "HSE06-D3(BJ)": 3.27}, "dipole_e_Å": 0.27}, {"state": "the surface with 2 SCH₃ on its Ni atom and 2 Cl fewer", "formula": "Ni₂₄C₂H₆S₂Cl₄₆", "other_starts_relaxed_by_dft_lie_higher_by_eV": [0.02, 0.04, 0.13, 0.15], "bonded_neighbours_Å": {"Ni23": "S76 2.34, S71 2.34, Cl64 2.35, Cl59 2.35, Cl48 2.36"}, "bonds_that_tie_it_to_the_surface_Å": {"Ni23": [2.35, 2.35, 2.36]}, "ligands'_bonds_to_metal_atoms_Å": ["SCH₃: S71–Ni19 2.37, S71–Ni23 2.34, S71–Ni24 2.29", "SCH₃: S76–Ni16 2.37, S76–Ni22 2.29, S76–Ni23 2.34"], "rise_from_its_starting_place_Å": 0.05, "bader_charges_e": {"Ni23": 1.01, "S71": -0.43, "S76": -0.43, "sum over the ligands": -0.65}, "moments_muB": {"cell": 48.0, "Ni23": 1.57, "S71": 0.25, "S76": 0.25, "sizes on the other Ni": "1.56 to 1.62"}, "gap_eV": {"r²SCAN+rVV10": 1.1, "HSE06-D3(BJ)": 2.87}, "band_edges_from_the_vacuum_eV": {"r²SCAN+rVV10": {"highest_filled": -5.57, "lowest_empty": -4.47}, "HSE06-D3(BJ)": {"highest_filled": -6.26, "lowest_empty": -3.39}}, "dipole_e_Å": 0.5, "positions_Å": "Ni16 9.23 4.44 11.21; Ni19 12.10 2.51 11.21; Ni22 6.70 3.79 13.45; Ni23 9.56 1.83 13.53; Ni24 12.44 -0.09 13.45; Cl48 9.73 2.08 11.19; Cl59 10.16 -0.43 13.77; Cl64 7.24 1.54 13.77; S71 11.88 2.13 13.54; C72 12.73 2.96 14.90; H73 13.80 2.95 14.71; H74 12.39 3.99 14.97; H75 12.50 2.42 15.82; S76 8.96 4.10 13.54; C77 9.43 5.19 14.90; H78 9.03 4.77 15.82; H79 9.01 6.18 14.71; H80 10.51 5.26 14.95"}, {"state": "CH₃SH", "formula": "CH₄S", "bonded_neighbours_Å": {"H1": "S2 1.34"}, "bader_charges_e": {"H1": -0.06, "S2": 0.02}}, {"state": "HCl", "formula": "HCl", "bonded_neighbours_Å": {"H1": "Cl2 1.28"}, "bader_charges_e": {"H1": 0.29, "Cl2": -0.29}}, {"state": "the surface without its Ni atom and 2 Cl", "formula": "Ni₂₃Cl₄₆", "other_starts_relaxed_by_dft_lie_higher_by_eV": [0.0, 1.11], "bonded_neighbours_Å": {"Cl47": "Ni19 2.32, Ni16 2.32", "Cl57": "Ni23 2.20, Ni19 2.41", "Cl56": "Ni22 2.20, Ni16 2.41", "Ni23": "Cl57 2.20, Cl59 2.24, Cl60 2.29, Cl58 2.30", "Ni22": "Cl56 2.20, Cl63 2.24, Cl54 2.29, Cl45 2.29", "Cl59": "Ni23 2.24, Ni17 2.34", "Ni21": "Cl52 2.36, Cl53 2.37, Cl55 2.38, Cl58 2.40, Cl33 2.40, Cl60 2.44", "Ni17": "Cl61 2.29, Cl33 2.32, Cl59 2.34, Cl48 2.39, Cl60 2.41"}, "moments_muB": {"cell": 46.0, "sizes on the other Ni": "1.59 to 1.64"}, "gap_eV": {"r²SCAN+rVV10": 1.41, "HSE06-D3(BJ)": 3.27}, "dipole_e_Å": 0.2, "positions_Å": "Ni17 15.47 -1.84 13.50; Ni21 15.00 0.59 11.11; Ni22 6.77 4.25 13.47; Ni23 12.85 0.17 13.47; Cl47 9.73 2.09 11.12; Cl56 8.97 4.28 13.61; Cl57 12.05 2.21 13.61; Cl59 13.18 -2.00 13.97"}, {"state": "Ni(SCH₃)₂", "formula": "NiC₂H₆S₂", "other_starts_relaxed_by_dft_lie_higher_by_eV": [0.29, 0.38], "bonded_neighbours_Å": {"Ni1": "S2 2.10, S7 2.10"}, "bader_charges_e": {"Ni1": 0.7, "S2": -0.38, "S7": -0.38}, "moments_muB": {"molecule": 2.0, "Ni1": 1.47, "S2": 0.23, "S7": 0.23}, "homo_lumo_gap_eV": {"r²SCAN+rVV10": 0.89, "HSE06-D3(BJ)": 2.59}, "positions_Å": "Ni1 7.38 8.53 8.53; S2 8.39 8.04 6.75; C3 10.05 7.52 7.31; H4 10.67 7.39 6.43; H5 9.99 6.57 7.84; H6 10.50 8.27 7.95; S7 6.31 9.03 10.28; C8 7.51 8.76 11.63; H9 8.36 9.43 11.53; H10 7.00 8.97 12.57; H11 7.85 7.73 11.64"}, {"state": "NiCl₂", "formula": "NiCl₂", "bonded_neighbours_Å": {"Ni1": "Cl3 2.04, Cl2 2.04"}, "bader_charges_e": {"Ni1": 0.99, "Cl3": -0.49}, "moments_muB": {"molecule": 2.0, "Ni1": 1.55, "Cl2": 0.22, "Cl3": 0.22}}]}, "run_times": ["r²SCAN+rVV10 relaxation in our DFT code, with the learned potential PET-MAD choosing the steps, 17 runs (69 to 80 atoms): 149 to 942 s each on 16 vCPUs (AMD EPYC, Intel Xeon).", "r²SCAN+rVV10 single point in our DFT code, with a search for lower electronic states, 17 runs (69 to 80 atoms): 85 to 1,026 s each on 16 vCPUs (AMD EPYC, Intel Xeon, Intel Xeon 6975P-C).", "search for low forms with the learned potential PET-MAD and D3(BJ), 5 runs (69 to 80 atoms): 533 to 1,576 s each on 16 vCPUs (AMD EPYC, Intel Xeon).", "search for low forms with the learned potential PET-MAD and D3(BJ), 3 runs (69 to 72 atoms): 618 to 865 s each on 32 vCPUs (AMD EPYC, Intel Xeon).", "rev-vdW-DF2 single point in our DFT code, with a search for lower electronic states, 5 runs (69 to 80 atoms): 80 to 242 s each on 16 vCPUs (AMD EPYC, Intel Xeon, Intel Xeon 6975P-C).", "RPBE single point in our DFT code, with a search for lower electronic states, 5 runs (69 to 80 atoms): 42 to 80 s each on 16 vCPUs (AMD EPYC).", "HSE06-D3(BJ) single point in our DFT code, with a search for lower electronic states, 3 runs (69 to 72 atoms): 21 to 25 s each on one H200.", "ωB97M-V single point in our DFT code, with a search for lower electronic states, 3 runs (69 to 72 atoms): 49 to 63 s each on one H200.", "anneals by molecular dynamics, and relaxations with a learned potential, and not DFT, 4 runs (69 to 80 atoms): 95 to 142 s each on one shared H100.", "HSE06-D3(BJ) single point in our DFT code, with a search for lower electronic states, 2 runs (76 to 80 atoms): 21 to 27 s each on one H100.", "ωB97M-V single point in our DFT code, with a search for lower electronic states (76 atoms): 44 s on one H100.", "search for a molecule's low forms with the learned potential OrbMol-v2, 4 runs (2 to 11 atoms): 9 to 30 s each on 8 vCPUs (AMD EPYC, Intel Xeon).", "r²SCAN+rVV10 relaxation of a molecule in our DFT code, with the learned potential OrbMol-v2 choosing the steps, 6 runs (2 to 11 atoms): 13 to 244 s each on 16 vCPUs (AMD EPYC, Intel Xeon).", "r²SCAN+rVV10 single point of a molecule in our DFT code, with a search for lower electronic states, 5 runs (2 to 11 atoms): 37 to 554 s each on 8 vCPUs (AMD EPYC, Intel Xeon).", "rev-vdW-DF2 single point of a molecule in our DFT code, with a search for lower electronic states, 3 runs (2 to 6 atoms): 21 to 54 s each on 8 vCPUs (AMD EPYC).", "RPBE single point of a molecule in our DFT code, with a search for lower electronic states, 3 runs (2 to 6 atoms): 9 to 25 s each on 8 vCPUs (AMD EPYC).", "HSE06-D3(BJ) single point of a molecule in our DFT code, with a search for lower electronic states, 2 runs (2 to 6 atoms): 17 to 25 s each on 8 vCPUs (AMD EPYC).", "ωB97M-V single point of a molecule in our DFT code, with a search for lower electronic states, 2 runs (2 to 6 atoms): 60 to 85 s each on 8 vCPUs (AMD EPYC).", "r²SCAN+rVV10 single point of a molecule in our DFT code, with a search for lower electronic states (11 atoms): 208 s on 16 vCPUs (Intel Xeon).", "rev-vdW-DF2 single point of a molecule in our DFT code, with a search for lower electronic states (11 atoms): 200 s on 16 vCPUs (Intel Xeon).", "RPBE single point of a molecule in our DFT code, with a search for lower electronic states (11 atoms): 192 s on 16 vCPUs (Intel Xeon).", "HSE06-D3(BJ) single point of a molecule in our DFT code, with a search for lower electronic states (11 atoms): 16 s on one H100.", "ωB97M-V single point of a molecule in our DFT code, with a search for lower electronic states (11 atoms): 39 s on one H100.", "HSE06-D3(BJ) single point of a molecule in our DFT code, with a search for lower electronic states (3 atoms): 13 s on one H200.", "ωB97M-V single point of a molecule in our DFT code, with a search for lower electronic states (3 atoms): 22 s on one H200.", "r²SCAN+rVV10 single point of the bulk crystal in our DFT code, with a search for lower electronic states (3 atoms): 4 s on 16 vCPUs (AMD EPYC).", "rev-vdW-DF2 single point of the bulk crystal in our DFT code, with a search for lower electronic states (3 atoms): 5 s on 16 vCPUs (AMD EPYC).", "RPBE single point of the bulk crystal in our DFT code, with a search for lower electronic states (3 atoms): 4 s on 16 vCPUs (AMD EPYC).", "HSE06-D3(BJ) single point of the bulk crystal in our DFT code, with a search for lower electronic states (3 atoms): 46 s on 16 vCPUs (AMD EPYC).", "ωB97M-V single point of the bulk crystal in our DFT code, with a search for lower electronic states (3 atoms): 14 s on one H200."]}